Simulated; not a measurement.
{"material": "Cmce Ga(100) on Pm-3m Ni₃Ge(111)", "family": "joints between two conductors", "design": {"substrate": "Ni3Ge", "film": "Ga", "fit": 1}, "method": "One abrupt interface between two stoichiometric slabs in vacuum, at 0 K, with the film strained to the substrate. Indices are on the axes of each space group's standard setting. Each crystal was relaxed beforehand in r²SCAN+rVV10 in VASP. The learned potential PET-MAD ranked its faces and endings, and with D3 chose the arrangement, and but for magnetic metals and some other magnets set the film's thinning and inner displacements and each slab's far face, which DFT holds as they are. r²SCAN+rVV10 in our DFT code (PAW, 480 eV, dipole correction) relaxed up to 6 Å on each side of the interface, and the same atoms of each slab alone, for up to three pairs of endings. The values are those of the pair with the highest work of separation less the cost of its two cuts, which is the potential's less what the bare slabs gain in DFT.", "check_against_measurements": {"summary": "The works were compared with published values for 30 pairs. The 6 pairs of solid elements, whose values rest on estimated surface energies, were 0.27 J/m² off (root mean square), but the 24 of a metal on a carbide, nitride or boride, mostly measured as liquid drops and then raised by 28% (the median by which the solid metals' calculated surface energies exceed their liquids' measured surface tensions), were 1.3 J/m² too high on average, and their differences hardly beat predicting none (1.15 against 1.26 J/m²). The work functions of 41 faces, nearly all of elements, were 0.31 eV off, and 0.11 eV too low on average. Works between other compounds, and the distance, are unchecked. About a fifth of the library was added after this comparison: most of its magnets, ordered alloys and semimetals, every crystal of over 24 atoms, and those with Pr, Nd or a noble gas.", "properties": {"work of separation": {"bar": "missed, with an error in a change of 1.18 J/m², against a bar of 0.45 and 1.44 for predicting no change", "least_change_taken_as_resolved": "1.45 J/m²"}, "contact potential": {"bar": "missed, with an error in a change of 0.41 eV, against a bar of 0.30 and 0.82 for predicting no change", "least_change_taken_as_resolved": "0.45 eV"}}}, "warnings": ["Nothing tests how far the two crystals would react in time, or whether this interface could be grown. Other faces, endings or oxygen contents can give very different values."], "caution": "Some of these results are doubtful; see the notes after them.", "substrate": {"formula": "Ni3Ge", "space_group": "Pm-3m", "lattice_lengths_A": [3.523, 3.523, 3.523], "face": "(111)", "cells_in_the_ending": 1, "outer_planes_before_relaxing": "Ni₃Ge, Ni₃Ge at 2.0 Å", "on_the_relaxed_bare_face": "each element's outermost atom lies at a depth of 0.0 Å for Ge and 0.1 Å for Ni", "bare_work_function_eV": 5.05}, "film": {"formula": "Ga", "space_group": "Cmce", "lattice_lengths_A": [4.465, 7.564, 4.483], "face": "(100)", "cells_in_the_ending": 1, "outer_planes_before_relaxing": "Ga₄, Ga₄ at 2.2 Å", "note": "The lattice lengths are the unstrained crystal's, and the bare levels the strained film's.", "bare_work_function_eV": 4.45}, "fit": "2 cells of Ga(100) on 3 of Ni₃Ge(111), with [011] along [1-21], in 64.5 Å² and 120 atoms; the film is strained by −1.2% and −3.7% in the plane and +3.0% along its normal", "values": {"work_of_separation_J_per_m2": 2.71, "shortest_distance_across_A": 2.38, "contact_potential_eV": -0.6}, "standard_errors": {}, "definitions": {"work_of_separation_J_per_m2": "The energy to part the interface into two relaxed slabs, with the film still strained.", "shortest_distance_across_A": "The shortest distance between an atom of the substrate and one of the film.", "contact_potential_eV": "The film's work function less the substrate's, on the bare faces that join."}, "search": ["the learned potential PET-MAD, with D3's dispersion, relaxed 32 placings, and has a work of separation of 2.86 J/m² for this one", "Ni₃Ge ends, before relaxing and in one cell of its face, in Ni₃Ge, Ni₃Ge at 2.0 Å", "Ga ends, before relaxing and in one cell of its face, in Ga₄, Ga₄ at 2.2 Å"], "other_endings": [], "bonding": "shortest distance across 2.38 Å (Ga–Ni, the film's atom first); contacts within 1.17 times their covalent radii and 0.7 Å of both atoms' shortest: Ga–Ni 31.0 per nm² at 2.38–2.60 Å, Ga–Ge 6.2 per nm² at 2.68–2.80 Å", "structure": {"cell_A": [[0.0, 8.63, 0.0], [-7.474, -4.315, 0.0], [0.0, 0.0, 38.4]], "symbols": "Ni Ni Ni Ge Ni Ni Ni Ge Ni Ni Ni Ge Ni Ni Ni Ge Ni Ni Ni Ge Ni Ni Ni Ge Ni Ni Ni Ge Ni Ni Ni Ge Ni Ni Ni Ge Ni Ni Ni Ge Ni Ni Ni Ge Ni Ni Ni Ge Ni Ni Ni Ge Ni Ni Ni Ge Ni Ni Ni Ge Ni Ni Ni Ge Ni Ni Ni Ge Ni Ni Ni Ge Ga Ga Ga Ga Ga Ga Ga Ga Ga Ga Ga Ga Ga Ga Ga Ga Ga Ga Ga Ga Ga Ga Ga Ga Ga Ga Ga Ga Ga Ga Ga Ga Ga Ga Ga Ga Ga Ga Ga Ga Ga Ga Ga Ga Ga Ga Ga Ga", "substrate_atoms": 72, "positions_from_the_learned_potential_A": [[-6.22, 3.6, 7.46], [-4.98, 1.45, 7.46], [-3.74, 3.6, 7.46], [-2.49, 1.44, 7.35], [-1.26, 0.72, 9.45], [-2.49, 2.87, 9.45], [-3.74, 0.73, 9.45], [-4.98, 2.88, 9.44], [-3.74, 2.16, 11.47], [-2.49, 0.0, 11.47], [-6.23, 2.16, 11.47], [-4.98, 0.0, 11.47], [-6.23, 3.59, 13.49], [-4.99, 1.44, 13.49], [-3.74, 3.59, 13.5], [-2.49, 1.44, 13.47], [-1.26, 0.74, 15.52], [-2.47, 2.88, 15.53], [-3.73, 0.72, 15.48], [-4.99, 2.87, 15.53], [-3.75, 2.14, 17.51], [-4.96, 4.32, 17.54], [-6.25, 2.14, 17.74], [-4.97, -0.04, 17.45], [-1.24, 3.6, 7.46], [-7.47, -2.87, 7.46], [-6.23, -0.72, 7.46], [-4.98, -2.87, 7.35], [-3.75, 5.04, 9.45], [-4.98, -1.44, 9.45], [-6.23, -3.59, 9.45], [-7.47, -1.44, 9.44], [-6.23, -2.16, 11.47], [-4.98, 4.32, 11.47], [-1.25, 2.16, 11.47], [-7.47, -4.31, 11.47], [-1.24, 3.6, 13.51], [-0.0, 1.45, 13.5], [-6.24, -0.72, 13.51], [-4.98, -2.87, 13.47], [-3.74, 5.05, 15.48], [-5.0, -1.45, 15.53], [-6.22, -3.58, 15.49], [-0.0, 2.88, 15.58], [-6.23, -2.2, 17.67], [-0.01, 4.31, 17.63], [-1.28, 2.12, 17.74], [-0.0, 8.62, 17.36], [-3.73, -0.72, 7.46], [-2.49, 5.76, 7.46], [-1.24, -0.72, 7.46], [-0.0, 5.76, 7.35], [-6.24, 0.72, 9.45], [-0.0, 7.19, 9.45], [-1.24, 5.04, 9.45], [-2.49, -1.44, 9.44], [-1.25, 6.47, 11.47], [-0.0, 4.32, 11.47], [-3.74, 6.47, 11.47], [-2.49, 4.32, 11.47], [-3.74, -0.73, 13.5], [-2.48, 5.75, 13.49], [-1.25, -0.72, 13.5], [-7.47, 1.43, 13.48], [-6.23, 0.73, 15.56], [-7.46, 2.85, 15.52], [-1.23, 5.05, 15.54], [-2.48, 7.18, 15.53], [-1.24, 6.48, 17.67], [-2.54, -0.02, 17.55], [-3.75, 6.45, 17.57], [-2.52, 4.34, 17.45], [-1.43, 6.52, 31.05], [-6.08, -2.26, 31.05], [-6.4, 2.23, 31.05], [-1.11, 2.02, 31.04], [-7.3, -3.13, 28.76], [-0.18, 7.39, 28.77], [-4.71, 5.69, 28.76], [-2.79, -1.43, 28.76], [-1.62, 6.57, 26.49], [-5.87, -2.3, 26.49], [-6.53, 2.39, 26.48], [-0.96, 1.88, 26.49], [-7.23, -3.14, 24.24], [-0.27, 7.4, 24.24], [-4.66, 5.62, 24.23], [-2.83, -1.37, 24.2], [-1.53, 6.59, 21.91], [-5.97, -2.34, 21.94], [-6.41, 2.37, 22.02], [-1.09, 1.89, 22.01], [-7.4, -3.05, 19.7], [-0.09, 7.34, 19.7], [-4.79, 5.71, 19.6], [-2.69, -1.43, 19.58], [-5.16, 0.05, 31.05], [-2.34, 4.21, 31.05], [-2.66, 0.08, 31.05], [-4.85, 4.18, 31.04], [-3.57, 3.34, 28.76], [-3.92, 0.92, 28.77], [-0.97, 3.53, 28.76], [-6.52, 0.73, 28.76], [-5.36, 0.1, 26.49], [-2.13, 4.17, 26.49], [-2.79, 0.23, 26.48], [-4.7, 4.03, 26.49], [-3.51, 3.34, 24.16], [-3.99, 0.92, 24.18], [-0.95, 3.49, 24.2], [-6.56, 0.77, 24.2], [-5.35, 0.01, 21.89], [-2.15, 4.24, 21.89], [-2.86, 0.15, 21.84], [-4.64, 4.1, 21.82], [-4.72, 3.0, 19.52], [-2.79, 1.29, 19.55], [-1.15, 3.66, 19.65], [-6.35, 0.61, 19.67]], "relaxed_positions_A": [[-6.22, 3.6, 7.46], [-4.98, 1.45, 7.46], [-3.74, 3.6, 7.46], [-2.49, 1.44, 7.35], [-1.26, 0.72, 9.45], [-2.49, 2.87, 9.45], [-3.74, 0.73, 9.45], [-4.98, 2.88, 9.44], [-3.74, 2.16, 11.47], [-2.49, 0.0, 11.47], [-6.23, 2.16, 11.47], [-4.98, 0.0, 11.47], [-6.23, 3.59, 13.5], [-5.0, 1.43, 13.51], [-3.74, 3.59, 13.51], [-2.49, 1.44, 13.46], [-1.26, 0.74, 15.54], [-2.47, 2.88, 15.54], [-3.73, 0.72, 15.49], [-4.99, 2.87, 15.54], [-3.74, 2.14, 17.53], [-4.96, 4.33, 17.55], [-6.24, 2.14, 17.76], [-4.97, -0.03, 17.45], [-1.24, 3.6, 7.46], [-7.47, -2.87, 7.46], [-6.23, -0.72, 7.46], [-4.98, -2.87, 7.35], [-3.75, 5.04, 9.45], [-4.98, -1.44, 9.45], [-6.23, -3.59, 9.45], [-7.47, -1.44, 9.44], [-6.23, -2.16, 11.47], [-4.98, 4.32, 11.47], [-1.25, 2.16, 11.47], [-7.47, -4.31, 11.47], [-1.24, 3.6, 13.52], [-0.01, 1.45, 13.51], [-6.24, -0.72, 13.53], [-4.98, -2.88, 13.45], [-3.74, 5.06, 15.49], [-5.0, -1.45, 15.54], [-6.22, -3.58, 15.5], [-0.01, 2.87, 15.6], [-6.24, -2.19, 17.69], [-0.01, 4.33, 17.67], [-1.29, 2.14, 17.75], [0.01, 8.63, 17.39], [-3.73, -0.72, 7.46], [-2.49, 5.76, 7.46], [-1.24, -0.72, 7.46], [-0.0, 5.76, 7.35], [-6.24, 0.72, 9.45], [-0.0, 7.19, 9.45], [-1.24, 5.04, 9.45], [-2.49, -1.44, 9.44], [-1.25, 6.47, 11.47], [-0.0, 4.32, 11.47], [-3.74, 6.47, 11.47], [-2.49, 4.32, 11.47], [-3.74, -0.73, 13.51], [-2.48, 5.75, 13.5], [-1.25, -0.71, 13.52], [-7.47, 1.44, 13.47], [-6.24, 0.73, 15.57], [-7.46, 2.85, 15.54], [-1.23, 5.05, 15.55], [-2.48, 7.18, 15.55], [-1.22, 6.49, 17.69], [-2.53, -0.02, 17.57], [-3.76, 6.46, 17.61], [-2.51, 4.35, 17.44], [-1.43, 6.53, 31.09], [-6.08, -2.25, 31.09], [-6.4, 2.24, 31.09], [-1.12, 2.03, 31.08], [-7.31, -3.12, 28.8], [-0.19, 7.4, 28.8], [-4.71, 5.7, 28.8], [-2.79, -1.42, 28.8], [-1.63, 6.58, 26.53], [-5.88, -2.29, 26.53], [-6.54, 2.4, 26.52], [-0.97, 1.88, 26.52], [-7.25, -3.14, 24.29], [-0.26, 7.41, 24.3], [-4.67, 5.65, 24.29], [-2.83, -1.38, 24.24], [-1.59, 6.6, 21.97], [-5.91, -2.35, 22.02], [-6.47, 2.4, 22.12], [-1.04, 1.87, 22.07], [-7.38, -3.06, 19.76], [-0.12, 7.37, 19.77], [-4.79, 5.71, 19.64], [-2.69, -1.43, 19.6], [-5.17, 0.06, 31.09], [-2.35, 4.22, 31.09], [-2.66, 0.09, 31.09], [-4.86, 4.19, 31.08], [-3.57, 3.35, 28.8], [-3.93, 0.93, 28.8], [-0.98, 3.54, 28.8], [-6.53, 0.74, 28.8], [-5.36, 0.11, 26.53], [-2.14, 4.18, 26.53], [-2.8, 0.24, 26.52], [-4.71, 4.04, 26.52], [-3.54, 3.33, 24.21], [-3.98, 0.93, 24.24], [-0.96, 3.52, 24.25], [-6.56, 0.75, 24.27], [-5.38, 0.04, 21.95], [-2.14, 4.22, 21.93], [-2.88, 0.19, 21.91], [-4.64, 4.06, 21.88], [-4.72, 3.02, 19.53], [-2.79, 1.29, 19.58], [-1.09, 3.57, 19.71], [-6.41, 0.72, 19.74]], "largest_force_eV_per_A": 0.019}, "notes_on_the_results": {"warnings": ["The joined cell has rearranged, moving an atom of Ga in Ga by 1.3 Å, and another search could end elsewhere."]}, "run_times": ["structure search with the learned potential PET-MAD and D3 (120 atoms): 180 s on 16 vCPUs (AMD EPYC).", "r²SCAN+rVV10 relaxation of a slab in our DFT code, 3 runs (48 to 120 atoms): 49 to 432 s each on 16 vCPUs (AMD EPYC, Intel Xeon).", "r²SCAN+rVV10 single point of a slab in our DFT code, 3 runs (48 to 120 atoms): 42 to 242 s each on 16 vCPUs (Intel Xeon)."]}